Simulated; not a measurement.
{"formula": "CaPtSi3", "space_group": "I4mm", "property": "plasma frequency and Fermi velocity", "method": {"name": "r²SCAN", "program": "The DFT code and BoltzTraP2 26.3.1", "known_error": "In our tests on 28 metals, its plasma frequencies missed the measured ones by 13% in the median and were mostly too high, most of all in the magnets Fe and FeSn, at 1.7 and 2.6 times the measured."}, "notes": ["BoltzTraP2 interpolated the bands from 210 irreducible k-points. The sums over the Fermi surface are at 300 K, without spin–orbit coupling. The plasma frequency is Drude's, unscreened. All electrons are taken to have one mean free path λ, which isn't calculated. Correlations that make electrons heavier are left out."], "structure": {"cell": {"a": 4.23, "c": 9.825}, "sites": [["Ca", "2a", 0, 0, 0], ["Pt", "2a", 0, 0, 0.3581], ["Si", "2a", 0, 0, 0.6002], ["Si", "4b", 0, 0.5, 0.2408]], "relaxed_in": "r²SCAN", "starting_structure": "a calculated one from the Materials Project"}, "values": {"plasma_frequency_eV": 4.77, "rms_fermi_velocity_1e5_m_per_s": 7.46, "resistivity_times_mean_free_path_1e-16_ohm_m2": 17.0, "lowest_plasma_frequency_eV": 4.26, "highest_plasma_frequency_eV": 5.01, "resistivity_times_mean_free_path_along_best_axis_1e-16_ohm_m2": 16.0, "resistivity_times_mean_free_path_along_worst_axis_1e-16_ohm_m2": 19.3}, "ground_state": {"method": "r²SCAN", "program": "dft", "energy_above_hull_meV_per_atom": 12, "magnetic_order": "none"}, "notes_on_the_results": {"notes": ["The plasma frequency is 5.01 eV in the ab plane and 4.26 along c, with a root mean square of 4.77.", "The resistivity times λ is 16.0 × 10⁻¹⁶ Ω m² in the ab plane and 19.3 along c, with a harmonic mean of 17.0."]}, "run_times": {"this_property": ["r²SCAN single point with band energies, 3 runs (5 atoms, 512 k-points): from 8 s (bands at 89 k-points) to 16 s (bands at 210 k-points) on 4 vCPUs (AMD EPYC), summing to 37 s.", "BoltzTraP2, band interpolation and Boltzmann transport, 2 runs (5 atoms, 4 bands): 9 s (89 irreducible k-points) and 12 s (210 irreducible k-points) on 4 vCPUs (Intel Xeon).", "Together these used 3.9 vCPU-minutes."]}}